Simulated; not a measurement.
{"title": "Selective deposition: MoCl₅ [molybdenum pentachloride] on a layer of the inhibitor PhPO₃H₂ [phenylphosphonic acid] on amorphous Al₂O₃ with 7.2 OH per nm²", "layer": {"each_molecule_binds_by": "PhPO₃H₂ + OH* → PC₆H₆O₃* + H₂O", "molecules_in_the_full_cell": 4, "molecules_per_nm2": 3.6, "note": "The layer is taken as given here, whether or not it would form and last at a process's temperature. Its groups differ in their H atoms, and by their shortest bonds the cell has 2 PC₆H₆O₃ and 2 PC₆H₅O₃."}, "notation": "A star marks what is bound to the surface, and an inhibitor's group is written as its formula in square brackets.", "series": [{"series": "Selective deposition: MoCl₅ [molybdenum pentachloride] on a layer of PhPO₃H₂ [phenylphosphonic acid] on each surface", "what_changes": "the surface"}, {"series": "Selective deposition: each precursor on a layer of PhPO₃H₂ [phenylphosphonic acid] on amorphous Al₂O₃ with 7.2 OH per nm²", "what_changes": "the precursor"}, {"series": "Selective deposition: MoCl₅ [molybdenum pentachloride] on a layer of each inhibitor on amorphous Al₂O₃ with 7.2 OH per nm²", "what_changes": "the inhibitor"}], "method": {"slab": "The slab was cut from a glass that the learned potential PET-MAD-S 1.6 quenched from the melt, and that r²SCAN+rVV10 relaxed to zero stress. Its lower part is held, and carries three split water molecules. That potential placed the water, and annealed the slab, and r²SCAN+rVV10 then chose among several forms. Learned potentials proposed the layer's packing. For this record DFT relaxed all but the 52 held atoms of the slab's 167 (Al₃₆P₄C₂₄H₃₄O₆₉), in a periodic cell of 10.36 by 10.70 Å at 90° (1.11 nm²) that is 32.5 Å high. Those atoms and that height are the full layer's.", "dft": "Plane-wave PAW DFT in our DFT code, with a cutoff of 540 eV (around which the plane waves fade out), the Γ point alone, Gaussian smearing of 0.01 eV and a dipole correction. Each gas is one molecule in a box, at the same cutoff. Structures were converged on r²SCAN+rVV10's own forces, to 0.05 eV/Å, or at worst 0.1, unless a doubt says otherwise, by our optimiser, in which a learned potential only chooses the next point. Each energy is then a single point with a search for lower electronic states, magnetic ones included. The values in HSE06-D3(BJ), optB88-vdW and rev-vdW-DF2 are such single points on r²SCAN+rVV10's structures, and not those methods' own minima or saddles. VASP 6.6.1 repeated r²SCAN+rVV10's single points, with its own PAW datasets and a cutoff of 600 eV.", "search": "The structures were proposed by the potential PET-MAD (PET-MAD-S 1.6, learned from r²SCAN without spin), with D3(BJ) added. For binding, the whole precursor was dropped on the layer from up to 32 starts, and the lowest were briefly annealed with the layer. A reaction's own start counts as bound too, unless the potential's way in to it has a hump that would hinder it. A lower start behind such a hump is noted, or listed as a reaction if it binds by over 1.8 eV. Each search's energies count from the lowest, in DFT, of a few forms of the layer alone, among them any lower one that it had itself made. These reactions were searched, unless a note says otherwise: up to three sorts with the face itself, at the roomiest places that the layer leaves, and the likeliest of a few sorts of attack on the inhibitor. For each, the precursor was lowered into the layer from up to 32 starts, held with its bonds half made, and annealed. The lowest structures were climbed to saddles, or scanned along those bonds. Where the top was low, the precursor was also drawn back out by stages, to look for a higher point on its way in. DFT then converged the best path's top and its products, but didn't follow the path between them. A saddle has a negative curvature in DFT along the reacting bonds, and may have soft unstable motions besides. Where none was reached, the top is a structure that springs held, without the springs' energy, which can lie above or below the true saddle. Where the way in has a top too, the values are for the one whose free energy at 500 K is estimated to be higher, and each rate takes whichever is higher by its own method and temperature. One search or more was repeated with springs that keep the face's reacting atoms or the attacked inhibitor in place, as its first path had strayed. That can also bar a real path, such as one that pulls an atom out of the face. A second learned potential also annealed some of the best structures, and its structure is used where DFT found that clearly lower. A lower pose or path, or another reaction altogether, may exist.", "warnings": "The optimiser's points go through the program's interface for dynamics, which can warn of a trajectory's energy whenever the search jumps to an unrelated structure. A real change of electronic state at a given structure shows against its single point, and is then listed as a doubt.", "states": "All of these are r²SCAN+rVV10's, unless a key names another method. An atom's number is its place in the cell, and a bonded neighbour is any atom within about 1.3 times the sum of the covalent radii, which at a saddle can be a mere contact. Energies count from the surface before the step, with any arriving gas far away. Atoms' moments are Hirshfeld's. A slab's gap and edges are those of the whole thin slab at its k-points, surface states and underside included, so they aren't the material's own. The dipole is the whole cell's, and is positive where its positive end is on top. The room above a site is the mean distance to the inhibitors' nearest heavy atom from points 1.5, 3 and 4.5 Å above it, each counted up to 6 Å. Positions are those of the precursor and the atoms that hold it, with the vacuum along +z.", "rates": "Rates are by transition-state theory, from each named method's energies on r²SCAN+rVV10's structures, with a value for each temperature. The spread is the range of the methods' logarithms. rev-vdW-DF2 and optB88-vdW are close kin, so their agreement shows little. Gases are ideal, with their translation, rigid rotation, symmetry number and spin. Calculated vibrations are r²SCAN+rVV10's harmonic ones, of the whole molecule and of the surface's light atoms that it engages. A small imaginary one counts as real, and any under 50 cm⁻¹ is raised to that. Vibrations from the clean face are r²SCAN+rVV10's harmonic ones for the same sort of state without the inhibitor, so they leave out any entropy that crowding takes. Estimated vibrations come from a rule of ours, which turns a gas's rigid motions into soft vibrations and is fitted to calculated ones, so their prefactors are only typical ones. On 919 calculated states, most of them outside that fit, it misses the free energy's thermal part by 12% on average (about 13-fold in a rate at 280 °C), and by far more with bulky ligands, so it's shifted to match a like calculated state where there is one. Every site is taken to cover 0.2 nm², to match the calculated one, to ignore its neighbours and to trap each molecule that strikes it while it's empty. Desorption follows from that by detailed balance. “At once” marks a constant over kT/h, about 10¹³ s⁻¹, where this theory fails and no spread is given. A reaction's rate is how fast an unreacted site is converted for good, if that were its only reaction. A product can fall back until its by-product leaves, or until a further step uses it up, which is assumed to take a second. Only the time that a site spends unreacted is counted, so a rate can exceed that step's. The rate includes the wait for a molecule, so it can't exceed the collisions, and methods that all reach that limit may still differ on the barrier. Tunnelling, other conformers and a weakly bound molecule's free gliding are left out, so the spread isn't the whole error. These are single steps on an ideal face, and not rates of growth."}, "known_errors": ["This method's transition states missed our check against measurements: r²SCAN+rVV10 put 18 of 19, mostly of small molecules on silicon and metals, lower against the gas than experiments do, and was off by 0.38 eV on average (76% of their mean size, or 3.7 decades in a rate at 250 °C), and rev-vdW-DF2 by 0.30 eV (59%). A second check judged r²SCAN+rVV10's mean errors by pass marks that we fixed beforehand. Its measurements are mostly of small molecules, and its desorptions mostly of weakly bound ones, near 200 K. The 55 free-energy barriers to desorption from metals were 22% off, mostly too high, which passes, but is no better than guessing one value for all (rev-vdW-DF2 was 30% off, mostly too low, and misses). Without Au and Ag r²SCAN+rVV10's error is 32%, which would miss. The 31 on bare oxides and graphite were 18% off, which passes (rev-vdW-DF2 was 29% off, and misses). The 20 prefactors of desorption were 1.5 decades off, mostly too high, which only just passes, but is no better than guessing one value for all. The 16 free-energy barriers to a first reaction on metals were 26% off, mostly too low, which misses (rev-vdW-DF2 was 26% off, mostly too low, and misses). The 14 free-energy barriers to a layer's decomposition on metals were 51% off, mostly too high, which misses, and is no better than guessing one value for all (rev-vdW-DF2 was 50% off, and misses). The worst was four times too high, in a perfect layer that left its fragments no free site, and 3 more layers gave no value. The 10 chances that a precursor reacts at a collision were 4.2 decades off, too high in 8, which misses, and is no better than guessing one value for all (rev-vdW-DF2 was 4.0 decades off, too high in 8, and misses). About half of those references are our estimates from the dose that saturates a face, whereas the calculation is for its best site. The 12 chances that H₂ or CH₄ reacts at a collision with a metal were 1.6 decades off, too high in 12, which passes (rev-vdW-DF2 was 1.0 decades off, too high in 10, and passes). The 43 full layers' densities were 27% off, which misses. On metals the outcome was right for 42 of 43 molecules that react on heating, and 18 of 27 that leave whole, which misses. Another 5 of its slowest cases hadn't ended. No rate was checked for a precursor of Mo, Ru or Hf, on a native oxide, or for any precursor on a layer.", "The layer is one packing in a small periodic cell, on an ideal slab, and a missing molecule repeats in every cell. A real layer has a range of gaps, and boundaries and dirt, and can spread aside to make room. A co-reactant can also change it, as by hydrolysing a silane's remaining ligands. So these numbers don't say whether a real film grows. No barrier in a layer has been checked against a measurement.", "Forty cases on layers were searched again, from another seed and with twice the effort. In r²SCAN+rVV10, 76 bound states moved by 0.06 eV on average (5% of the binding), and three were lower by 0.2 to 0.9 eV. 126 reactions' tops moved by 0.15 eV (13% of their mean distance from the gas's level): 12 were lower by 0.2 to 1.3 eV, and 14 higher by 0.2 to 1.0. So the fastest rate at 250 °C moved over a hundredfold on 17 of 75 faces. Both searches share their potentials and their rules for sites, and can miss the same path.", "Outside the rates, energies are electronic ones, extrapolated to no smearing, with no zero-point, thermal or entropy terms and no spin–orbit coupling. They hold for this slab and coverage, and the slab's size wasn't varied for this case.", "These are calculated steps on ideal slabs, and no forecast of whether or where a film grows, even where the methods agree. A rule that we built on such steps called 22 of 50 published cases of selective deposition rightly (44%), where always saying “no selectivity” gets 25.", "The Al₂O₃ slab isn't in its lowest form. The values here count from the slab as it was prepared, unless they say otherwise."], "doubts": ["This is one patch of 1.1 nm² of one glass, whose sites differ from each other and from other patches'."], "on_the_full_layer": {"the_layer_alone": {"room_above_the_roomiest_site_Å": 2.3, "gap_eV": {"r²SCAN+rVV10": 4.05, "HSE06-D3(BJ)": 5.2}, "band_edges_from_the_vacuum_eV": {"r²SCAN+rVV10": {"highest_filled": -5.58, "lowest_empty": -1.54}, "HSE06-D3(BJ)": {"highest_filled": -6.37, "lowest_empty": -1.17}}, "dipole_e_Å": 0.19}, "binding": {"doubts": ["Some of these results are doubtful; see the notes after them."], "value": {"quantity": "adsorption energy of the whole precursor, which is negative where it binds", "eV": {"r²SCAN+rVV10": -0.81, "HSE06-D3(BJ)": -0.98, "optB88-vdW": -0.99, "rev-vdW-DF2": -0.72, "r²SCAN+rVV10 in VASP": -0.83}, "agreement": "The slab's 4 methods with dispersion agree on the sign, and span 0.27 eV, or 33% of r²SCAN+rVV10's value."}, "held_by": "no bond or hydrogen bond, going by distances", "shortest_distances_Å": {"its Cl to an inhibitor's H": 2.75}, "height_of_its_Mo_above_the_undisturbed_layer's_highest_heavy_atom_Å": 0.7, "bader_charge_of_the_bound_molecule_e": -0.06, "notes_on_the_results": {"doubts": ["The search took the layer to a lower form. Relaxed alone in r²SCAN+rVV10, it lies 0.32 eV lower for the bound precursor, and that energy counts from it. No barrier to the layer's change was calculated."]}}, "reactions": [{"sort": "scission of its Mo–Cl bond", "equation": "MoCl₅ → MoCl₄* + Cl*", "outcome": "DFT converged a saddle.", "doubts": ["Its way in between the inhibitors wasn't followed all the way from the gas, and may have a higher point.", "Some of these results are doubtful; see the notes after them."], "values": [{"quantity": "energy of the saddle, from the layer and the gas apart", "eV": {"r²SCAN+rVV10": 1.88, "HSE06-D3(BJ)": 1.81, "optB88-vdW": 1.91, "rev-vdW-DF2": 2.21, "r²SCAN+rVV10 in VASP": 1.88}, "agreement": "The slab's 4 methods with dispersion agree on the sign, and span 0.40 eV, or 21% of r²SCAN+rVV10's value."}, {"quantity": "barrier, from the bound precursor to the saddle", "eV": {"r²SCAN+rVV10": 2.7, "HSE06-D3(BJ)": 2.79, "optB88-vdW": 2.89, "rev-vdW-DF2": 2.93, "r²SCAN+rVV10 in VASP": 2.71}, "agreement": "The slab's 4 methods with dispersion span 0.23 eV, or 9% of r²SCAN+rVV10's value."}, {"quantity": "that top less the same reaction's on the clean face, each from its own reactants apart, in its own cell and at its own best site, which needn't be the same one", "eV": {"r²SCAN+rVV10": 3.05, "HSE06-D3(BJ)": 3.08, "optB88-vdW": 3.0, "rev-vdW-DF2": 3.13}, "agreement": "The slab's 4 methods with dispersion agree on the sign, and span 0.13 eV, or 4% of r²SCAN+rVV10's value."}, {"quantity": "reaction energy with all the products on the surface, from the layer and the gas apart", "eV": {"r²SCAN+rVV10": 0.71, "HSE06-D3(BJ)": 0.75, "optB88-vdW": 0.82, "rev-vdW-DF2": 1.09, "r²SCAN+rVV10 in VASP": 0.7}, "agreement": "The slab's 4 methods with dispersion agree on the sign, and span 0.38 eV, or 54% of r²SCAN+rVV10's value."}], "states": [{"state": "the reaction's top", "energy_eV": 1.88, "lengths_Å": {"Mo168–O101": 2.93, "Cl170–Al74": 2.99, "Mo168–Cl170": 2.38, "O101–Al74": 1.85}, "height_of_its_Mo_above_the_undisturbed_layer's_highest_heavy_atom_Å": -2.7, "other_changes_among_the_surface's_own_bonds": "Al62–O76 and Al72–O106 formed, and Al63–O76 and O73–Al82 parted", "bonded_neighbours_Å": {"Al74": "O88 1.80, O76 1.81, O101 1.85, O78 1.87, O120 1.94", "O101": "H114 0.98, H102 1.06, Al74 1.85", "Mo168": "Cl171 2.22, Cl172 2.28, Cl169 2.28, Cl173 2.32, Cl170 2.38, O120 2.44", "Cl170": "Mo168 2.38"}, "bader_charges_e": {"Al74": 2.59, "O101": -1.39, "Mo168": 2.08, "Cl170": -0.53}, "moments_muB": {"cell": 1.0, "Mo168": 0.85}, "gap_eV": {"r²SCAN+rVV10": 0.79, "HSE06-D3(BJ)": 1.74}, "dipole_e_Å": 0.02}, {"state": "the products on the surface", "energy_eV": 0.71, "lengths_Å": {"Mo168–O101": 2.05, "Cl170–Al74": 2.5, "Mo168–Cl170": 3.82, "O101–Al74": 1.91}, "height_of_its_Mo_above_the_undisturbed_layer's_highest_heavy_atom_Å": -2.8, "other_changes_among_the_surface's_own_bonds": "Al54–O61, Al62–O76, Al72–O106, O98–H130 and H102–O154 formed, and Al63–O76, O73–Al82 and O101–H102 parted", "bonded_neighbours_Å": {"Al74": "O88 1.85, O78 1.85, O76 1.86, O101 1.91, O120 2.01, Cl170 2.50", "O101": "H114 0.99, Al74 1.91, Mo168 2.05", "Mo168": "O120 2.02, O101 2.05, Cl169 2.25, Cl172 2.31, Cl173 2.35, Cl171 2.37", "Cl170": "Al83 2.39, Al74 2.50"}, "bader_charges_e": {"Al74": 2.6, "O101": -1.3, "Mo168": 2.22, "Cl170": -0.83}, "moments_muB": {"cell": 1.0, "Mo168": 0.8}, "gap_eV": {"r²SCAN+rVV10": 0.7, "HSE06-D3(BJ)": 1.77}, "dipole_e_Å": 0.37}], "notes_on_the_results": {"doubts": ["Its saddle wasn't followed down to the reactants and the products."]}}, {"sort": "exchange of its Cl with the face's O–H", "equation": "O–H* + MoCl₅ → O–MoCl₄* + HCl", "outcome": "DFT converged a saddle, which in the learned potential leads from the whole precursor to the products.", "doubts": ["Its way in between the inhibitors wasn't followed all the way from the gas, and may have a higher point."], "values": [{"quantity": "energy of the saddle, from the layer and the gas apart", "eV": {"r²SCAN+rVV10": 2.74, "HSE06-D3(BJ)": 2.74, "optB88-vdW": 2.7, "rev-vdW-DF2": 3.01, "r²SCAN+rVV10 in VASP": 2.72}, "agreement": "The slab's 4 methods with dispersion agree on the sign, and span 0.31 eV, or 11% of r²SCAN+rVV10's value."}, {"quantity": "barrier, from the bound precursor to the saddle", "eV": {"r²SCAN+rVV10": 3.55, "HSE06-D3(BJ)": 3.72, "optB88-vdW": 3.69, "rev-vdW-DF2": 3.74, "r²SCAN+rVV10 in VASP": 3.55}, "agreement": "The slab's 4 methods with dispersion span 0.19 eV, or 5% of r²SCAN+rVV10's value."}, {"quantity": "that top less the same reaction's on the clean face, each from its own reactants apart, in its own cell and at its own best site, which needn't be the same one", "eV": {"r²SCAN+rVV10": 4.06, "HSE06-D3(BJ)": 4.19, "optB88-vdW": 3.93, "rev-vdW-DF2": 4.03}, "agreement": "The slab's 4 methods with dispersion agree on the sign, and span 0.26 eV, or 6% of r²SCAN+rVV10's value."}, {"quantity": "reaction energy with all the products on the surface, from the layer and the gas apart", "eV": {"r²SCAN+rVV10": 1.67, "HSE06-D3(BJ)": 1.75, "optB88-vdW": 1.84, "rev-vdW-DF2": 2.11, "r²SCAN+rVV10 in VASP": 1.64}, "agreement": "The slab's 4 methods with dispersion agree on the sign, and span 0.44 eV, or 26% of r²SCAN+rVV10's value."}, {"quantity": "reaction energy with its last product in the gas, from the layer and the gas apart", "eV": {"r²SCAN+rVV10": 1.84, "HSE06-D3(BJ)": 1.8, "optB88-vdW": 1.94, "rev-vdW-DF2": 2.14, "r²SCAN+rVV10 in VASP": 1.81}, "agreement": "The slab's 4 methods with dispersion agree on the sign, and span 0.34 eV, or 18% of r²SCAN+rVV10's value."}], "notes": ["HSE06-D3(BJ)'s values are less sure, since the program warned of the products on the surface and the surface without what leaves (dispersion reference change)."], "states": [{"state": "the reaction's top", "energy_eV": 2.74, "lengths_Å": {"H114–Cl170": 1.77, "Mo168–O101": 2.75, "O101–H114": 1.03, "Mo168–Cl170": 3.2}, "height_of_its_Mo_above_the_undisturbed_layer's_highest_heavy_atom_Å": -2.7, "other_changes_among_the_surface's_own_bonds": "Al72–O106 formed, and O73–Al82 parted", "bonded_neighbours_Å": {"O101": "H102 1.03, H114 1.03, Al74 1.82", "H114": "O101 1.03", "Mo168": "Cl172 2.22, Cl169 2.23, Cl171 2.24, Cl173 2.28, O120 2.26", "Cl170": "none"}, "bader_charges_e": {"O101": -1.41, "H114": 0.63, "Mo168": 2.09, "Cl170": -0.59}, "moments_muB": {"cell": 1.0, "Mo168": 0.97}, "gap_eV": {"r²SCAN+rVV10": 0.23, "HSE06-D3(BJ)": 0.81}, "dipole_e_Å": 0.17}, {"state": "the products on the surface", "energy_eV": 1.67, "lengths_Å": {"H114–Cl170": 1.65, "Mo168–O101": 2.02, "O101–H114": 3.01, "Mo168–Cl170": 4.01}, "height_of_its_Mo_above_the_undisturbed_layer's_highest_heavy_atom_Å": -3.2, "other_changes_among_the_surface's_own_bonds": "Al72–O106 formed", "bonded_neighbours_Å": {"O101": "H102 1.04, Al74 1.86, Mo168 2.02", "H114": "O139 1.09, Cl170 1.65", "Mo168": "O101 2.02, O120 2.15, Cl173 2.20, Cl171 2.28, Cl172 2.30, Cl169 2.31", "Cl170": "H114 1.65"}, "bader_charges_e": {"O101": -1.32, "H114": 0.61, "Mo168": 2.21, "Cl170": -0.65}, "moments_muB": {"cell": 1.0, "Mo168": 0.84}, "gap_eV": {"r²SCAN+rVV10": 0.54, "HSE06-D3(BJ)": 1.35}, "dipole_e_Å": 0.11}, {"state": "the surface without what leaves", "energy_eV": 1.84, "lengths_Å": {"Mo168–O101": 1.99}, "height_of_its_Mo_above_the_undisturbed_layer's_highest_heavy_atom_Å": -3.2, "other_changes_among_the_surface's_own_bonds": "Al72–O106 formed", "bonded_neighbours_Å": {"O101": "H102 1.05, Al74 1.85, Mo168 1.99", "Mo168": "O101 1.99, O120 2.17, Cl173 2.21, Cl171 2.29, Cl169 2.31, Cl172 2.31"}, "bader_charges_e": {"O101": -1.3, "Mo168": 2.22}, "moments_muB": {"cell": 1.0, "Mo168": 0.82}, "gap_eV": {"r²SCAN+rVV10": 0.51, "HSE06-D3(BJ)": 1.5}, "dipole_e_Å": 0.12}], "notes_on_the_results": {"doubts": ["Bonds that the equation doesn't show have changed in the products on the surface (H114–O139 formed), and its energy includes that."]}}, {"sort": "an attack at the inhibitor's own O–H", "equation": "[C₆H₅O₃P]H* + MoCl₅ → [C₆H₅O₃P]MoCl₄* + HCl", "outcome": "DFT converged a saddle, which in the learned potential leads from the whole precursor to the products. On the way in between the inhibitors, the potential found no hump that lay above both its own top of the reaction and a level 1.1 eV under the gas.", "doubts": ["Some of these results are doubtful; see the notes after them."], "values": [{"quantity": "energy of the saddle, from the layer and the gas apart", "eV": {"r²SCAN+rVV10": 1.42, "HSE06-D3(BJ)": 1.4, "optB88-vdW": 1.25, "rev-vdW-DF2": 1.56, "r²SCAN+rVV10 in VASP": 1.4}, "agreement": "The slab's 4 methods with dispersion agree on the sign, and span 0.31 eV, or 22% of r²SCAN+rVV10's value."}, {"quantity": "barrier, from the bound precursor to the saddle", "eV": {"r²SCAN+rVV10": 2.24, "HSE06-D3(BJ)": 2.38, "optB88-vdW": 2.24, "rev-vdW-DF2": 2.28, "r²SCAN+rVV10 in VASP": 2.23}, "agreement": "The slab's 4 methods with dispersion span 0.14 eV, or 6% of r²SCAN+rVV10's value."}, {"quantity": "reaction energy with its last product in the gas, from the layer and the gas apart", "eV": {"r²SCAN+rVV10": 0.46, "HSE06-D3(BJ)": 0.39, "optB88-vdW": 0.45, "rev-vdW-DF2": 0.66, "r²SCAN+rVV10 in VASP": 0.44}, "agreement": "The slab's 4 methods with dispersion agree on the sign, and span 0.27 eV, or 59% of r²SCAN+rVV10's value."}], "states": [{"state": "the reaction's top", "energy_eV": 1.42, "lengths_Å": {"H146–Cl169": 1.42, "Mo168–O138": 2.08, "O138–H146": 1.42, "Mo168–Cl169": 2.53}, "height_of_its_Mo_above_the_undisturbed_layer's_highest_heavy_atom_Å": -0.4, "bonded_neighbours_Å": {"O138": "P137 1.64, Mo168 2.08", "H146": "Cl169 1.42", "Mo168": "O138 2.08, Cl172 2.28, Cl170 2.29, Cl173 2.30, Cl171 2.31, Cl169 2.53", "Cl169": "H146 1.42, Mo168 2.53"}, "bader_charges_e": {"O138": -1.36, "H146": 0.49, "Mo168": 2.12, "Cl169": -0.39}, "moments_muB": {"cell": 1.0, "Mo168": 0.88}, "gap_eV": {"r²SCAN+rVV10": 0.44, "HSE06-D3(BJ)": 1.4}, "dipole_e_Å": -0.15}, {"state": "the surface without what leaves", "energy_eV": 0.46, "lengths_Å": {"Mo168–O138": 2.0}, "height_of_its_Mo_above_the_undisturbed_layer's_highest_heavy_atom_Å": -0.8, "other_changes_among_the_surface's_own_bonds": "Al83–O122 and O98–H130 formed, and O122–H130 parted", "bonded_neighbours_Å": {"O138": "P137 1.58, Mo168 2.00", "Mo168": "O138 2.00, Cl171 2.22, Cl172 2.24, Cl170 2.27, Cl173 2.35"}, "bader_charges_e": {"O138": -1.37, "Mo168": 2.14}, "moments_muB": {"cell": 1.0, "Mo168": 0.85}, "gap_eV": {"r²SCAN+rVV10": 0.78, "HSE06-D3(BJ)": 1.77}, "dipole_e_Å": -0.08}], "positions_Å": {"the reaction's top": "P137 3.47 5.55 18.56; O138 4.56 6.06 19.68; H146 5.83 5.53 19.35; Mo168 5.24 5.96 21.64; Cl169 6.99 5.09 20.05; Cl170 3.63 4.46 22.28; Cl171 6.78 7.65 22.01; Cl172 3.75 7.52 22.41; Cl173 6.48 4.87 23.24"}, "notes_on_the_results": {"doubts": ["Its product's acid group has another O that could also bond to the Mo. That chelate wasn't searched for, and may be lower.", "In DFT its products didn't keep the equation's bonds while they lay together on the surface, so only their energy apart is given.", "The search took the layer to a lower form. Relaxed alone in r²SCAN+rVV10, it lies 0.32 eV lower for the reaction's top, and that energy counts from it. No barrier to the layer's change was calculated."]}}], "rates": {"celsius": [250, 400, 550], "gas_pressure_Pa": 10, "log10_collisions_with_a_site_per_second": [4.1, 4.1, 4.0], "the_whole_molecule": {"vibrations": "estimated", "entropy_of_adsorption_J_per_mol_K_at_400_C_and_1_bar": -166, "desorption": {"log10_prefactor_per_second_at_400_C": 16.5, "arrhenius_activation_energy_eV_at_400_C": {"r²SCAN+rVV10": 0.67, "rev-vdW-DF2": 0.58, "optB88-vdW": 0.84, "HSE06-D3(BJ)": 0.84}, "log10_rate_constant_per_second": {"r²SCAN+rVV10": [10.1, 11.5, 12.4], "rev-vdW-DF2": [10.9, 12.2, 13.0], "optB88-vdW": [8.4, 10.3, 11.4], "HSE06-D3(BJ)": [8.4, 10.3, 11.4], "spread": [2.5, 1.9, 1.6]}}, "log10_share_of_sites_taken_if_it_did_not_react": {"r²SCAN+rVV10": [-5.9, -7.5, -8.4], "rev-vdW-DF2": [-6.8, -8.1, -8.9], "optB88-vdW": [-4.3, -6.2, -7.3], "HSE06-D3(BJ)": [-4.3, -6.2, -7.4], "spread": [2.5, 1.9, 1.6]}}, "reactions": [{"equation": "MoCl₅ → MoCl₄* + Cl*", "note": "By r²SCAN+rVV10 at 250 °C its product mostly falls back, so its rate rests on the assumed further step, and would be higher if that is quicker.", "vibrations": "from the clean face and estimated", "over_its_transition_state_from_the_bound_molecule": {"log10_prefactor_per_second_at_400_C": 12.4, "log10_rate_constant_per_second": {"r²SCAN+rVV10": [-14.2, -8.3, -4.5], "rev-vdW-DF2": [-16.4, -10.0, -5.9], "optB88-vdW": [-16.1, -9.7, -5.7], "HSE06-D3(BJ)": [-15.0, -8.9, -5.0], "spread": [2.2, 1.7, 1.4]}}, "log10_rate_per_site_per_second_if_it_were_the_only_reaction": {"r²SCAN+rVV10": [-22.0, -20.2, -19.0], "rev-vdW-DF2": [-25.6, -23.0, -21.3], "optB88-vdW": [-23.0, -21.0, -19.7], "HSE06-D3(BJ)": [-22.3, -20.5, -19.2], "spread": [3.6, 2.8, 2.3]}}, {"equation": "O–H* + MoCl₅ → O–MoCl₄* + HCl", "vibrations": "from the clean face and estimated", "over_its_transition_state_from_the_bound_molecule": {"log10_prefactor_per_second_at_400_C": 12.1, "log10_rate_constant_per_second": {"r²SCAN+rVV10": [-21.3, -13.9, -9.1], "rev-vdW-DF2": [-23.1, -15.2, -10.3], "optB88-vdW": [-22.6, -14.9, -10.0], "HSE06-D3(BJ)": [-22.9, -15.1, -10.2], "spread": [1.8, 1.3, 1.2]}}, "log10_rate_per_site_per_second_if_it_were_the_only_reaction": {"r²SCAN+rVV10": [-27.2, -21.3, -17.5], "rev-vdW-DF2": [-29.9, -23.4, -19.2], "optB88-vdW": [-26.9, -21.1, -17.3], "HSE06-D3(BJ)": [-27.2, -21.3, -17.5], "spread": [3.0, 2.3, 1.9]}}, {"equation": "[C₆H₅O₃P]H* + MoCl₅ → [C₆H₅O₃P]MoCl₄* + HCl, where the inhibitor's group is in square brackets", "vibrations": "estimated", "over_its_transition_state_from_the_bound_molecule": {"log10_prefactor_per_second_at_400_C": 12.4, "arrhenius_activation_energy_eV_at_400_C": {"r²SCAN+rVV10": 2.24, "rev-vdW-DF2": 2.28, "optB88-vdW": 2.25, "HSE06-D3(BJ)": 2.39}, "log10_rate_constant_per_second": {"r²SCAN+rVV10": [-9.2, -4.4, -1.3], "rev-vdW-DF2": [-9.6, -4.7, -1.6], "optB88-vdW": [-9.2, -4.4, -1.4], "HSE06-D3(BJ)": [-10.6, -5.5, -2.2], "spread": [1.4, 1.1, 0.9]}}, "log10_chance_that_a_colliding_molecule_reacts_before_it_leaves": {"r²SCAN+rVV10": [-19.3, -16.0, -13.8], "rev-vdW-DF2": [-20.5, -16.9, -14.6], "optB88-vdW": [-17.6, -14.7, -12.7], "HSE06-D3(BJ)": [-19.1, -15.8, -13.6], "spread": [2.9, 2.2, 1.9]}, "log10_rate_per_site_per_second_if_it_were_the_only_reaction": {"r²SCAN+rVV10": [-15.1, -11.9, -9.7], "rev-vdW-DF2": [-16.4, -12.8, -10.5], "optB88-vdW": [-13.5, -10.6, -8.7], "HSE06-D3(BJ)": [-14.9, -11.7, -9.6], "spread": [2.9, 2.2, 1.8]}}]}}, "on_the_layer_with_one_molecule_missing": {"doubts": ["Some of these results are doubtful; see the notes after them."], "the_layer_alone": {"room_above_the_roomiest_site_Å": 3.1, "gap_eV": {"r²SCAN+rVV10": 4.33, "HSE06-D3(BJ)": 5.37}, "band_edges_from_the_vacuum_eV": {"r²SCAN+rVV10": {"highest_filled": -5.96, "lowest_empty": -1.64}, "HSE06-D3(BJ)": {"highest_filled": -6.67, "lowest_empty": -1.29}}, "dipole_e_Å": 0.26}, "binding": {"value": {"quantity": "adsorption energy of the whole precursor, which is negative where it binds", "eV": {"r²SCAN+rVV10": -1.13, "HSE06-D3(BJ)": -1.26, "optB88-vdW": -1.19, "rev-vdW-DF2": -0.86, "r²SCAN+rVV10 in VASP": -1.14}, "agreement": "The slab's 4 methods with dispersion agree on the sign, and span 0.40 eV, or 35% of r²SCAN+rVV10's value."}, "held_by": "bonding of its Mo to an inhibitor's O and hydrogen bonding of its Cl to an inhibitor's H", "shortest_distances_Å": {"its Cl to an inhibitor's H": 2.13, "its Mo to an inhibitor's O": 2.18}, "height_of_its_Mo_above_the_undisturbed_layer's_highest_heavy_atom_Å": -1.1, "bader_charge_of_the_bound_molecule_e": -0.17, "notes_on_the_results": {"doubts": ["The search met a form of the layer that lies 0.31 eV below the one that it was given, and its energies count from that."]}}, "reactions": [{"sort": "scission of its Mo–Cl bond", "equation": "MoCl₅ → MoCl₄* + Cl*"}, {"sort": "exchange of its Cl with the face's O–H", "equation": "O–H* + MoCl₅ → O–MoCl₄* + HCl"}, {"sort": "an attack at the inhibitor's own O–H", "equation": "[C₆H₅O₃P]H* + MoCl₅ → [C₆H₅O₃P]MoCl₄* + HCl", "outcome": "DFT converged a saddle. On the way in between the inhibitors, the potential found no hump that lay above both its own top of the reaction and a level 1.1 eV under the gas.", "doubts": ["Some of these results are doubtful; see the notes after them."], "values": [{"quantity": "energy of the saddle, from the layer and the gas apart", "eV": {"r²SCAN+rVV10": 1.0, "HSE06-D3(BJ)": 1.04, "optB88-vdW": 0.8, "rev-vdW-DF2": 1.05, "r²SCAN+rVV10 in VASP": 0.99}, "agreement": "The slab's 4 methods with dispersion agree on the sign, and span 0.25 eV, or 25% of r²SCAN+rVV10's value."}, {"quantity": "barrier, from the bound precursor to the saddle", "eV": {"r²SCAN+rVV10": 2.13, "HSE06-D3(BJ)": 2.3, "optB88-vdW": 1.99, "rev-vdW-DF2": 1.91, "r²SCAN+rVV10 in VASP": 2.14}, "agreement": "The slab's 4 methods with dispersion span 0.39 eV, or 18% of r²SCAN+rVV10's value."}, {"quantity": "reaction energy with its last product in the gas, from the layer and the gas apart", "eV": {"r²SCAN+rVV10": -0.15, "HSE06-D3(BJ)": -0.33, "optB88-vdW": -0.19, "rev-vdW-DF2": 0.03, "r²SCAN+rVV10 in VASP": -0.16}, "agreement": "The slab's 4 methods with dispersion lie on both sides of zero, and span 0.36 eV, or 240% of r²SCAN+rVV10's value."}], "notes": ["HSE06-D3(BJ)'s values are less sure, since the program warned of the surface without what leaves (dispersion reference change)."], "states": [{"state": "the reaction's top", "energy_eV": 1.0, "lengths_Å": {"H132–Cl155": 1.42, "Mo154–O124": 2.11, "O124–H132": 1.44, "Mo154–Cl155": 2.56}, "height_of_its_Mo_above_the_undisturbed_layer's_highest_heavy_atom_Å": -0.5, "other_changes_among_the_surface's_own_bonds": "Al74–O140 formed", "bonded_neighbours_Å": {"O124": "P123 1.59, Mo154 2.11", "H132": "Cl155 1.42", "Mo154": "O124 2.11, Cl157 2.27, Cl156 2.27, Cl158 2.28, Cl159 2.29, Cl155 2.56", "Cl155": "H132 1.42, Mo154 2.56"}, "bader_charges_e": {"O124": -1.4, "H132": 0.51, "Mo154": 2.16, "Cl155": -0.44}, "moments_muB": {"cell": 1.0, "Mo154": 0.87, "Cl159": 0.11}, "gap_eV": {"r²SCAN+rVV10": 0.5, "HSE06-D3(BJ)": 1.42}, "dipole_e_Å": 0.2}, {"state": "the surface without what leaves", "energy_eV": -0.15, "lengths_Å": {"Mo154–O124": 1.9}, "height_of_its_Mo_above_the_undisturbed_layer's_highest_heavy_atom_Å": -2.0, "other_changes_among_the_surface's_own_bonds": "Al74–O140 formed", "bonded_neighbours_Å": {"O124": "P123 1.59, Mo154 1.90", "Mo154": "O124 1.90, O98 2.14, Cl157 2.26, Cl156 2.29, Cl159 2.32, Cl158 2.40"}, "bader_charges_e": {"O124": -1.32, "Mo154": 2.3}, "moments_muB": {"cell": 1.0, "Mo154": 0.82}, "gap_eV": {"r²SCAN+rVV10": 0.7, "HSE06-D3(BJ)": 1.89}, "dipole_e_Å": 0.06}], "notes_on_the_results": {"doubts": ["Its saddle wasn't followed down to the reactants and the products.", "In the learned potential its products didn't keep the equation's bonds while they lay together on the surface, so only their energy apart is given.", "The search met a form of the layer that lies 0.31 eV below the one that it was given, and its energies count from that."]}}], "rates": {"celsius": [250, 400, 550], "gas_pressure_Pa": 10, "log10_collisions_with_a_site_per_second": [4.1, 4.1, 4.0], "the_whole_molecule": {"vibrations": "estimated", "entropy_of_adsorption_J_per_mol_K_at_400_C_and_1_bar": -218, "desorption": {"log10_prefactor_per_second_at_400_C": 19.3, "arrhenius_activation_energy_eV_at_400_C": {"r²SCAN+rVV10": 1.13, "rev-vdW-DF2": 0.85, "optB88-vdW": 1.19, "HSE06-D3(BJ)": 1.25}, "log10_rate_constant_per_second": {"r²SCAN+rVV10": [8.4, 10.8, 12.3], "rev-vdW-DF2": [11.0, 12.9, "at once"], "optB88-vdW": [7.7, 10.3, 11.9], "HSE06-D3(BJ)": [7.2, 9.9, 11.6], "spread": [3.8, 3.0, null]}}, "log10_share_of_sites_taken_if_it_did_not_react": {"r²SCAN+rVV10": [-4.2, -6.7, -8.3], "rev-vdW-DF2": [-6.9, -8.8, -10.0], "optB88-vdW": [-3.6, -6.2, -7.9], "HSE06-D3(BJ)": [-3.0, -5.8, -7.5], "spread": [3.9, 3.0, 2.5]}}, "reactions": [{"equation": "MoCl₅ → MoCl₄* + Cl*"}, {"equation": "O–H* + MoCl₅ → O–MoCl₄* + HCl"}, {"equation": "[C₆H₅O₃P]H* + MoCl₅ → [C₆H₅O₃P]MoCl₄* + HCl, where the inhibitor's group is in square brackets", "vibrations": "estimated", "over_its_transition_state_from_the_bound_molecule": {"log10_prefactor_per_second_at_400_C": 13.2, "log10_rate_constant_per_second": {"r²SCAN+rVV10": [-6.8, -2.4, 0.5], "rev-vdW-DF2": [-4.7, -0.7, 1.8], "optB88-vdW": [-5.5, -1.3, 1.3], "HSE06-D3(BJ)": [-8.4, -3.6, -0.6], "spread": [3.7, 2.9, 2.4]}}, "log10_rate_per_site_per_second_if_it_were_the_only_reaction": {"r²SCAN+rVV10": [-11.0, -9.1, -7.8], "rev-vdW-DF2": [-11.5, -9.5, -8.1], "optB88-vdW": [-9.1, -7.6, -6.6], "HSE06-D3(BJ)": [-11.5, -9.4, -8.1], "spread": [2.4, 1.9, 1.5]}}]}, "notes_on_the_results": {"doubts": ["D3's coefficients for Mo switch near these structures, by a step of about 0.12 eV for each such atom, so HSE06-D3(BJ)'s values are less sure."]}}, "run_times": ["annealing of the layer with the learned potential PET-MAD and D3(BJ), 2 runs (153 to 167 atoms): 435 to 504 s each on 16 vCPUs (Intel Xeon).", "search for the precursor's poses on the layer with the learned potential PET-MAD and D3(BJ), 2 runs (159 to 173 atoms): 771 to 952 s each on 16 vCPUs (AMD EPYC).", "search for the precursor's reaction in the layer with the learned potential PET-MAD and D3(BJ), 7 runs (159 to 173 atoms): 2,673 to 5,541 s each on 16 vCPUs (AMD EPYC, Intel Xeon).", "r²SCAN+rVV10 relaxation of a molecule in our DFT code, with the learned potential PET-MAD choosing the steps, 2 runs (2 to 6 atoms): 15 to 104 s each on 8 vCPUs (AMD EPYC).", "r²SCAN+rVV10 single point of a molecule in our DFT code, with a search for lower electronic states, 2 runs (2 to 6 atoms): 16 to 59 s each on 8 vCPUs (AMD EPYC).", "r²SCAN+rVV10 relaxation in our DFT code, with the learned potential PET-MAD choosing the steps, 26 runs (153 to 173 atoms): 27 to 1,066 s each on 16 vCPUs (AMD EPYC, Intel Xeon).", "anneals by molecular dynamics, and relaxations with a learned potential, and not DFT, 10 runs (159 to 173 atoms): 132 to 203 s each on one shared H100.", "r²SCAN+rVV10 single point in our DFT code, with a search for lower electronic states, 24 runs (153 to 173 atoms): 57 to 537 s each on 16 vCPUs (AMD EPYC, Intel Xeon).", "r²SCAN+rVV10 search for a saddle in our DFT code, with the learned potential PET-MAD choosing the steps, 7 runs (159 to 173 atoms): 250 to 6,973 s each on 16 vCPUs (AMD EPYC, Intel Xeon).", "rev-vdW-DF2 single point in our DFT code, with a search for lower electronic states, 6 runs (153 to 173 atoms): 41 to 153 s each on 16 vCPUs (AMD EPYC, Intel Xeon).", "optB88-vdW single point in our DFT code, with a search for lower electronic states, 6 runs (153 to 173 atoms): 40 to 125 s each on 16 vCPUs (AMD EPYC, Intel Xeon).", "HSE06-D3(BJ) single point in our DFT code, with a search for lower electronic states, 6 runs (153 to 173 atoms): 137 to 346 s each on 16 vCPUs (AMD EPYC, Intel Xeon).", "rev-vdW-DF2 single point of a molecule in our DFT code, with a search for lower electronic states, 2 runs (2 to 6 atoms): 15 to 35 s each on 8 vCPUs (AMD EPYC).", "optB88-vdW single point of a molecule in our DFT code, with a search for lower electronic states, 2 runs (2 to 6 atoms): 11 to 36 s each on 8 vCPUs (AMD EPYC).", "HSE06-D3(BJ) single point of a molecule in our DFT code, with a search for lower electronic states (6 atoms): 16 s on one H200.", "HSE06-D3(BJ) single point of a molecule in our DFT code, with a search for lower electronic states (2 atoms): 14 s on 8 vCPUs (AMD EPYC).", "rev-vdW-DF2 single points on 9 structures in our DFT code, with a search for lower electronic states (173 atoms): 1,846 s on 16 vCPUs (AMD EPYC).", "optB88-vdW single points on 9 structures in our DFT code, with a search for lower electronic states (173 atoms): 779 s on 16 vCPUs (AMD EPYC).", "HSE06-D3(BJ) single points on 9 structures in our DFT code, with a search for lower electronic states (173 atoms): 9,096 s on 16 vCPUs (Intel Xeon).", "rev-vdW-DF2 single points on 8 structures in our DFT code, with a search for lower electronic states (159 atoms): 1,526 s on 16 vCPUs (AMD EPYC).", "optB88-vdW single points on 8 structures in our DFT code, with a search for lower electronic states (159 atoms): 574 s on 16 vCPUs (AMD EPYC).", "HSE06-D3(BJ) single points on 8 structures in our DFT code, with a search for lower electronic states (159 atoms): 5,023 s on 16 vCPUs (AMD EPYC).", "r²SCAN+rVV10 force constants by finite differences in our DFT code, 2 runs (153 to 159 atoms): 338 to 1,240 s each on 16 vCPUs (AMD EPYC).", "r²SCAN+rVV10 force constants by finite differences in our DFT code (6 atoms): 446 s on 8 vCPUs (AMD EPYC).", "ωB97M-V single point in our DFT code, with a search for lower electronic states (167 atoms): 896 s on 16 vCPUs (Intel Xeon)."]}